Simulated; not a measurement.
{"formula": "Cs4TlCa3Br12", "space_group": "Im-3m", "property": "relaxed structure and formation energy", "method": {"name": "r²SCAN+rVV10", "program": "dft"}, "notes": ["A learned potential took the relaxation's first steps, and DFT finished it. No distortion of lower symmetry was looked for, except any that an order of spins or orbitals brings, so the crystal may be unstable against one.", "The values with spin–orbit coupling rest on a further run, with no atom moved and the spins started along c. All the others leave it out.", "The hull is built from a list of measured and predicted phases of these elements, in the same method. Most of those were relaxed by a learned potential and then loosely by DFT, which in a few left the potential's cell as it was.", "Without spin–orbit coupling, which lowers free atoms of Tl, Pb, Bi and Po, the cohesive energy is too high.", "A label such as Br1 counts that element's sites, in the structure's order.", "The formation energy is relative to bcc Cs, hcp Tl, fcc Ca and solid Br₂.", "Our list of phases has no other structure of this formula, so none was compared.", "r²SCAN+rVV10 can choose the wrong magnetic order, or give one to a crystal that really has none."], "caution": "Some of these results are doubtful; see the notes after them.", "values": {"formation_energy_eV_per_atom": -1.978, "energy_above_hull_meV_per_atom": 40, "cohesive_energy_eV_per_atom": 3.47, "band_gap_eV": 0.21, "density_g_per_cm3": 4.09, "volume_Å3_per_atom": 36.87, "magnetic_order": "antiferromagnetic", "kind_of_order_is_decided_in_this_method": false, "net_moment_μB_per_formula_unit": 0.0, "formation_energy_with_spin_orbit_eV_per_atom": -1.969, "band_gap_with_spin_orbit_eV": 0.21, "dimensions_of_bonding": 3, "is_polar": false, "nearest_neighbours_Å": {"Ca–Br": 2.81, "Tl–Br": 2.88, "Cs–Br": 4.02}, "neighbours": {"Cs": "12 Br at 4.02 Å [CsBr₁₂ cuboctahedron]", "Tl": "6 Br at 2.88 Å [TlBr₆ octahedron]", "Ca": "6 Br (2 at 2.81 and 4 at 2.85 Å) [CaBr₆ octahedron]", "Br1": "2 Ca at 2.85 Å (180° apart) and 4 Cs at 4.02 Å", "Br2": "1 Ca at 2.81 Å, 1 Tl at 2.88 Å and 4 Cs at 4.02 Å"}, "lowest_mixture_of_other_formulas": [{"formula": "CsCaBr3", "space_group": "I4/mcm", "share_of_atoms": 0.75, "formation_energy_eV_per_atom": -2.256, "structure_is_by_analogy": true}, {"formula": "Cs11Tl6Br29", "space_group": "C2", "share_of_atoms": 0.192, "formation_energy_eV_per_atom": -1.36, "structure_is_by_analogy": true}, {"formula": "TlBr", "space_group": "Pm-3m", "share_of_atoms": 0.05, "formation_energy_eV_per_atom": -0.954, "structure_is_from": "the Materials Project"}, {"formula": "CsBr", "space_group": "Pm-3m", "share_of_atoms": 0.008, "formation_energy_eV_per_atom": -2.06, "structure_is_from": "the Materials Project"}], "energy_above_that_mixture_meV_per_atom": 40}, "structure": {"cell": {"a": 11.383}, "sites": [["Cs", "8c", 0.25, 0.25, 0.25], ["Tl", "2a", 0, 0, 0], ["Ca", "6b", 0, 0.5, 0.5], ["Br", "12d", 0.25, 0, 0.5], ["Br", "12e", 0.2533, 0, 0]], "relaxed_in": "r²SCAN+rVV10", "before_relaxation": {"source": "a calculated one from the Alexandria database", "space_group": "Im-3m", "cell": {"a": 11.622}, "sites": [["Cs", "8c", 0.25, 0.25, 0.25], ["Tl", "2a", 0, 0, 0], ["Ca", "6b", 0, 0.5, 0.5], ["Br", "12d", 0.25, 0, 0.5], ["Br", "12e", 0.2543, 0, 0]]}}, "notes_on_the_results": {"notes": ["Its opposed spins lie so far apart that its lead over parallel ones probably comes from another filling of the orbitals, and not from their coupling, so the kind of order isn't decided.", "Through its 6 Br, Tl shares corners with 6 Ca. Through its 6 Br, Ca shares corners with 2 Tl and 4 Ca (Ca–Br–Ca 180°). That count leaves out Cs.", "Whether the band gap is direct is left open, since the calculated cell, of 40 atoms, is nearly 8 copies of a smaller one, whose bands it folds together.", "Spin–orbit coupling changes the gap by at most a third, and on average narrows the direct gaps by under a third of the least one, so the bands are taken not to be inverted by it. Its band edges weren't searched for again with spin–orbit coupling, so its gap with that may be too wide.", "In r²SCAN+rVV10, a gap as narrow as this crystal's is often half the real one, or less.", "By the formula's charges, its Tl has a partly filled s shell, so in the real crystal those ions may split into two valences, and have no moments. In our tests the lowest forms of BaBiO₃, SrBiO₃ and BiO₂ had two Bi sites and no moments."], "on_the_method": {"known_error": "On compounds with a large volume per atom in our tests, it missed measured formation enthalpies by 0.06 eV per atom and volumes by 1.7% on average. Its competing phases and elements may have used any of our builds. Put on one zero, their energies agreed within 0.13 meV per atom in nine of ten, but about one magnetic run in fifty ended in another state."}}, "run_times": {"relaxation_and_ground_state": ["The learned potential PET-MAD, first guess at the structure, which DFT may not use (20 atoms): 12 s on 4 vCPUs (AMD EPYC).", "r²SCAN+rVV10 single point, 4 runs (20 atoms): from 18 s (3×3×3 k-mesh, light settings) to 35 s (32 k-points, spin-polarised, light settings) on 4 vCPUs (Intel Xeon), summing to 1.8 min.", "r²SCAN+rVV10 single point, 2 runs (40 atoms, 16 k-points, spin-polarised, light settings): 10 to 17 s each on 16 vCPUs.", "r²SCAN+rVV10 relaxation, 4 runs (spin-polarised): from 25 s (20 atoms, 4×4×4 k-mesh, 4 steps) to 79 s (40 atoms, 108 k-points, 2 steps) on 16 vCPUs (Intel Xeon), summing to 3.1 min.", "r²SCAN+rVV10 single point with band energies, 3 runs (40 atoms, spin-polarised): from 22 s (16 k-points, bands at 11 k-points) to 3.0 min (108 k-points, bands at 41 k-points) on 16 vCPUs, summing to 6.3 min.", "r²SCAN+rVV10+SOC single point with band energies (40 atoms, 16 k-points, bands at 11 k-points): 2.9 min on 16 vCPUs (Intel Xeon).", "Together these used 3.5 vCPU-hours."]}}